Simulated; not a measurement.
{"formula": "BaNi(CO3)2", "space_group": "R-3", "property": "orbital make-up of the electronic states", "method": {"name": "r²SCAN+U (U = 2.4 eV on Ni), with Löwdin's projections of the states", "program": "our DFT code", "known_error": "In our tests on eleven compounds of Cr to Ni, VASP's U, which acts on other orbitals than our DFT code's, gave the d states 1 to 9 points more of the valence edge, in one made the lowest empty state another band's, and moved the d states' centre up by up to 0.4 eV and the anion's p down by up to 0.6 in the five where those were compared, while another choice of orbitals often changes a share by 10 to 60% of itself."}, "notes": ["Our DFT code projects the states on free atoms' orbitals, made orthogonal by Löwdin's method, and our own script averages over energy, so counts and shares are approximate.", "A shell's centre is the mean energy of the middle 80% of its filled states, over all its element's atoms, and its marks are the means around their 10% and 90% points. Its count includes its share of the bonds, so a formally empty shell has one too.", "What a shell has below the lowest energy that is counted, as in the 2s bands of N, O and F, is left out, so its count can be short.", "Energies are from the valence-band top, and states are counted down to −12 eV, or −17 for Ba 5p. A shell may have gaps between its marks, so its centre is a mean and needn't be a level. Weight in a distant band can pull a mark far out, and the centre too.", "The U lowers the filled states of the shell that it acts on and raises the empty ones, so these figures depend on its size.", "The shares of the highest filled and the lowest empty state are means over any states that are degenerate with them. Those within 0.3 eV can differ, since a flatter band nearby can outweigh that state.", "The rest of the states lies in shells that aren't named, such as most elements' outer s, or in no orbital, as between the atoms. Most metals' empty p shells aren't projected on, so their neighbours' counts and shares take in part of that weight.", "The empty d shell of Ba is projected on for the shares, and not for the counts.", "The d shell of Ba is wide enough to take in part of the neighbours' states, so its weight in the filled states can be too high.", "These states are calculated without spin–orbit coupling, which would split Ba 5p.", "The remaining notes are on the crystal's structure and ground state.", "In our tests on oxides of divalent Mn or Ni, the gap in r²SCAN with a U was mostly too narrow, by up to 1.8 eV.", "r²SCAN+U can choose the wrong magnetic order, or give one to a crystal that really has none."], "structure": {"cell": {"a": 4.982, "c": 17.132}, "sites": [["Ba", "3a", 0, 0, 0], ["Ni", "3b", 0, 0, 0.5], ["C", "6c", 0, 0, 0.2353], ["O", "18f", 0.0791, 0.2883, 0.238]], "relaxed_in": "r²SCAN+U (U = 2.4 eV on Ni)", "starting_structure": "a guess, made by putting other elements into a known structure and scaling its cell"}, "values": {"filled_shells": {"Ba 5p": {"electrons_per_atom": 6.0, "centre_eV": -10.68, "lower_mark_eV": -10.8, "upper_mark_eV": -9.0}, "Ni 3d": {"electrons_per_atom": 8.2, "centre_eV": -2.48, "lower_mark_eV": -5.0, "upper_mark_eV": -0.9}, "C 2p": {"electrons_per_atom": 1.4, "centre_eV": -6.18, "lower_mark_eV": -7.1, "upper_mark_eV": -4.8}, "O 2p": {"electrons_per_atom": 4.9, "centre_eV": -3.33, "lower_mark_eV": -7.6, "upper_mark_eV": -0.5}}, "shares_within_0.3_eV_of_the_valence_band_top_percent": {"O 2p": 84, "Ni 3d": 13, "Ba 5d": 1, "the rest": 2}, "shares_within_0.3_eV_of_the_conduction_band_bottom_percent": {"Ni 3d": 79, "O 2p": 9, "C 2p": 7, "Ba 5d": 1, "the rest": 4}, "shares_of_the_highest_filled_state_percent": {"O 2p": 82, "Ni 3d": 17, "the rest": 2}, "shares_of_the_lowest_empty_state_percent": {"Ni 3d": 78, "C 2p": 9, "O 2p": 8, "the rest": 4}}, "ground_state": {"method": "r²SCAN+U", "program": "our DFT code", "energy_above_hull_meV_per_atom": 34, "magnetic_order": "antiferromagnetic"}, "notes_on_the_results": {"notes": ["The highest energy at which Ba 5p holds most of the states is −10.55 eV, and the next band begins 1.20 eV above that."]}, "run_times": {"this_property": ["Our DFT code, r²SCAN+U single point with density of states, 2 runs (20 atoms, 90 k-points, 840-point k-mesh for the density of states, spin-polarised): 2.0 to 2.2 min each on 16 vCPUs (Intel Xeon).", "Of these, the runs added for the analysis of the shells (methods run: r²SCAN+U) used 33 vCPU-minutes.", "Of these, the runs added for the analysis of the band edges (methods run: r²SCAN+U) used 35 vCPU-minutes.", "A calculation may also rest on runs that weren't added for it."]}}